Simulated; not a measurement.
{"material": "amorphous Cu₆₁Si₃₉", "nominal_atomic_percent": {"Cu": 61.0, "Si": 39.0}, "how_its_cells_were_made": "The learned potential PET-MAD-S 1.6 cooled 6 melts of about 100 atoms (starting temperature 1000 to 1100 K) at 11 to 12 K/ps, with its pressure corrected to DFT's, to 45% of their starting temperature, and then to 300 K in a few ps. VASP, in r²SCAN at one k-point, without spin, then relaxed each glass's atoms and volume at 0 K. So fast a quench leaves more disorder than a real glass has, and the composition may really crystallise or unmix.", "cell": "Number 2 of 6. One cell's values scatter about the glass's.", "atoms_in_the_cell": {"Cu": 62, "Si": 40}, "structure": {"method": "A learned potential's quench, relaxed in r²SCAN by VASP.", "cubic_cell_side_angstrom": 11.058, "positions_angstrom": {"Cu": [[4.24, 8.73, 4.74], [10.99, 0.75, 6.2], [6.81, 6.01, 8.36], [2.0, 9.47, 0.89], [4.18, 0.5, 9.06], [4.72, 6.03, 7.04], [2.2, 0.53, 10.63], [6.37, 7.77, 6.32], [7.22, 9.48, 1.97], [4.6, 1.38, 0.27], [7.57, 7.03, 1.59], [2.96, 2.54, 4.98], [1.06, 9.54, 9.64], [1.42, 2.48, 2.27], [9.93, 10.19, 2.61], [7.77, 10.61, 9.11], [5.76, 9.35, 8.41], [10.17, 1.6, 2.25], [2.12, 9.15, 3.36], [2.64, 4.61, 1.8], [0.12, 9.73, 4.72], [7.29, 10.22, 6.58], [6.33, 10.26, 4.18], [8.57, 2.75, 0.5], [4.69, 3.87, 0.34], [2.65, 5.07, 10.25], [10.35, 2.2, 8.55], [3.94, 0.28, 4.32], [8.72, 8.49, 5.52], [7.19, 5.48, 3.51], [2.62, 4.82, 7.75], [9.01, 6.42, 9.36], [8.54, 4.28, 5.16], [1.79, 7.06, 1.89], [10.13, 4.33, 10.11], [4.3, 6.99, 9.32], [10.79, 5.05, 5.27], [8.54, 1.34, 6.93], [8.69, 4.16, 7.81], [1.97, 7.6, 8.17], [0.46, 2.55, 4.55], [1.49, 2.54, 7.12], [6.99, 4.59, 1.18], [10.55, 8.0, 8.23], [6.06, 1.15, 7.55], [0.01, 5.22, 7.74], [5.15, 6.41, 4.56], [10.19, 6.35, 0.74], [8.92, 6.36, 6.71], [5.29, 8.32, 0.71], [3.59, 9.28, 9.78], [5.2, 3.86, 4.46], [7.78, 2.16, 9.15], [4.02, 2.47, 2.57], [9.59, 10.06, 7.32], [7.25, 0.63, 0.38], [0.17, 2.2, 11.0], [4.63, 3.33, 6.92], [7.43, 8.43, 10.4], [4.04, 6.29, 0.7], [11.05, 5.66, 2.91], [8.95, 2.01, 4.46]], "Si": [[1.18, 3.59, 9.23], [5.5, 2.55, 9.39], [8.59, 3.69, 2.8], [5.97, 1.64, 3.86], [6.64, 5.09, 6.11], [9.25, 6.6, 4.27], [3.66, 1.16, 6.74], [6.32, 6.31, 10.75], [1.52, 0.57, 3.85], [0.36, 6.36, 9.78], [10.22, 3.03, 6.38], [4.03, 8.29, 7.17], [9.36, 0.85, 10.25], [10.51, 3.97, 1.4], [4.72, 9.72, 2.49], [7.05, 7.87, 3.9], [3.36, 4.92, 5.47], [3.02, 0.29, 1.93], [9.76, 9.53, 10.05], [0.02, 10.92, 0.62], [1.45, 6.22, 6.1], [4.71, 4.69, 8.98], [10.91, 8.0, 2.85], [7.97, 0.55, 2.78], [3.95, 7.44, 2.74], [7.66, 4.35, 9.94], [2.54, 2.81, 0.2], [9.28, 8.52, 1.07], [5.03, 10.35, 6.3], [5.02, 5.07, 2.49], [2.24, 7.51, 10.65], [8.08, 8.28, 8.0], [9.04, 10.78, 4.99], [6.31, 2.38, 1.62], [1.9, 0.46, 8.23], [6.81, 2.64, 5.86], [1.69, 4.42, 3.91], [2.04, 8.4, 5.64], [5.65, 10.29, 10.6], [0.82, 9.73, 7.14]]}}, "density": {"method": "The volume that VASP's r²SCAN gave after the learned potential's quench.", "known_error": "Against 31 measured amorphous metals it was 3% high on average, and its root-mean-square error in a change was 9%.", "g_per_cm3": 6.22}, "resistivity": {"method": "Calculated by the Kubo–Greenwood formula, in r²SCAN without spin, by our plane-wave PAW DFT code, at 500 eV on a shifted 3×3×3 mesh. The formula's delta function is broadened to a half-width of 0.1 eV at 1/e of its height. The conductivity is averaged over the axes. The structure is VASP's relaxed one, with no thermal motion, so the temperature enters only by the Fermi function. Spin–orbit coupling, localisation beyond the cell, and a real sample's impurities, voids and surfaces are left out.", "known_error": "It narrowly missed our bar on 93 measured amorphous metals with under 40% of Mn, Fe and Co. It was about 10% low on average, and the root-mean-square error of the logarithm was 26% (32% among films), against 53% for one constant. By a split made afterwards, the 71 that are based on transition metals give 21% against 28%, with 83% of clearly different pairs in the right order, where our bar is 85%. All ten that measure over 300 µΩ cm came out at 0.4 to 0.7 of that. Only one of the 93 held nitrogen, and none was a boride or phosphide of an early transition metal.", "cautions": ["Some of these results are doubtful; see the notes after them."], "at_300_k_microohm_cm": 137.0, "at_other_broadenings_microohm_cm": {"0.05 eV": 205.0, "0.2 eV": 134.0, "0.4 eV": 129.0}, "notes_on_the_results": {"cautions": ["Halving or doubling the broadening changes it by over a fifth, so it isn't converged.", "Among the checked alloys that were calculated at 100 to 200 µΩ cm, one constant did as well as this method (22%), so a small difference from another such alloy may not be real."]}}, "density_of_states": {"method": "Our sums over the same levels, in r²SCAN without spin, by our plane-wave PAW DFT code, each broadened by exp(−x²/s²) with s = 0.15 eV, and counting both spins.", "known_error": "It wasn't checked against measurements. A measured Sommerfeld coefficient is larger than the bare one, by the electrons' coupling to vibrations and spins.", "at_the_fermi_level_per_ev_and_atom": 0.26}, "run_times": ["r²SCAN ground state and Kubo–Greenwood sums in our DFT code (102 atoms): 180 s on 16 vCPUs (AMD EPYC)."]}